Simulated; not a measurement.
{"formula": "LuH2", "space_group": "Fm-3m", "property": "relaxed structure and ground state", "method": {"name": "BLYP", "program": "dft", "in_general": "The crystal is relaxed with density functional theory in a plane-wave PAW code, using BLYP, a GGA functional, with spin. DFT starts from a learned potential's guess (PET-MAD or PET-OMat) where that lies near the starting structure, and from the starting structure too where the guess goes far. A few collinear magnetic orders are tried wherever a moment survives, and the relaxation keeps the starting symmetry unless such an order lowers it. All this is at 0 K, for perfectly ordered crystals, without zero-point energy, spin–orbit coupling, a Hubbard U or long-range dispersion forces."}, "structure": {"cell": {"a": 5.069}, "sites": [["Lu", "4a", 0, 0, 0], ["H", "8c", 0.25, 0.25, 0.25]], "relaxed_in": "BLYP", "starting_structure": "a measured one from the Crystallography Open Database", "before_relaxation": {"space_group": "Fm-3m", "cell": {"a": 5.033}, "sites": [["Lu", "4a", 0, 0, 0], ["H", "8c", 0.25, 0.25, 0.25]]}}, "values": {"volume_Å3_per_atom": 10.85, "density_g_per_cm3": 9.02, "formation_energy_eV_per_atom": -0.627, "band_gap_eV": 0.0, "magnetic_order": "none"}, "measured": ["Measured at an unlisted temperature: a = 5.033 Å (Wyckoff, Crystal Structures, volume 1, 1963; COD 9009021). The relaxed volume is 2.2% larger."], "notes_on_the_results": {"notes": ["Relaxed LuH₂: space group Fm-3m, 3 atoms in the primitive cell, 10.85 Å³ per atom, 9.02 g/cm³", "Neighbours: Lu has 8 H at 2.20 Å and 12 Lu at 3.58 Å [LuH₈ cube]. H has 4 Lu at 2.20 Å.", "Formation energy: −0.627 eV per atom, from hcp Lu (space group P6_3/mmc) and H₂ molecules.", "Magnetism: no moments. No lower state came from starting with parallel spins.", "Band gap (BLYP): none, so it is a metal. The density of states at the Fermi level, averaged over about 0.1 eV, is 0.21 per eV per atom."]}, "run_times": {"this_calculation": ["BLYP single point, 4 runs (3 atoms): from 3 s (10×10×10 k-mesh, spin-polarised, light settings) to 4 s (10×10×10 k-mesh, light settings) on 4 vCPUs (Intel Xeon), summing to 14 s.", "BLYP relaxation, 2 runs (3 atoms): 5 s (11×11×11 k-mesh, 6 steps) and 6 s (19×19×19 k-mesh, 4 steps) on 4 vCPUs (Intel Xeon).", "BLYP single point with band energies (3 atoms, 11×11×11 k-mesh, bands at 199 k-points): 3 s on 4 vCPUs (Intel Xeon).", "Together these used 1.9 vCPU-minutes."]}}